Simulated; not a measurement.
{"formula": "Li3Ba2USe6", "space_group": "C2/m", "property": "effective masses", "method": {"name": "r²SCAN+rVV10 without spin–orbit coupling or phonons, as the bare bands' conductivity masses, averaged over each edge's carriers at 300 K", "program": "The DFT code and BoltzTraP2 26.3.1"}, "notes": ["A carrier's mass is the harmonic mean over directions.", "The distance to the next band is the least at one k-point, among the states within 0.1 eV of the edge.", "The moments are held in their order, which a real crystal may have lost at 300 K. Another order, even of nearly the same energy, can halve or double a heavy mass.", "Values are capped at 50 mₑ. A heavier mass is only rough, and the interpolation's noise can make it far too light.", "In reality an actinide's 5f bands are much changed by spin–orbit coupling and by correlation, which are left out, so the figures for any edge that is made of them are only a rough guide.", "The remaining notes are on the crystal's structure and ground state.", "A partly filled 5f shell has several states in r²SCAN, and a calculation can end in one that is up to 0.1 eV per atom above the lowest, with another gap and another ranking of the magnetic orders.", "The ground state's moments on uranium are the spins alone, without the orbital moments that spin–orbit coupling brings. The real moments on uranium, and their order, may be quite different, or they may vanish.", "r²SCAN puts the filled 5f levels of uranium too high and the empty ones too low, so the real gap may be much wider than r²SCAN's.", "With spin–orbit coupling a gap in r²SCAN+rVV10 is usually too narrow, so it needn't be nearer the real one than the gap without.", "r²SCAN+rVV10 can choose the wrong magnetic order, or give one to a crystal that really has none."], "caution": "Some of these results are doubtful; see the notes after them.", "structure": {"cell": {"a": 7.499, "b": 14.06, "c": 6.688, "beta": 110.21}, "sites": [["Li", "2a", 0, 0, 0], ["Li", "4g", 0, 0.3886, 0], ["Ba", "4h", 0, 0.1759, 0.5], ["U", "2d", 0, 0.5, 0.5], ["Se", "4i", 0.2614, 0, 0.7334], ["Se", "8j", 0.2207, 0.3611, 0.7687]], "relaxed_in": "r²SCAN+rVV10", "starting_structure": "a calculated one from the Alexandria database"}, "values": {"electron_mass_mₑ": 10, "electron_masses_by_direction_mₑ": {"at 2° from a": 5.8, "along b": 9.5, "at 2° from the normal to the ab plane": 46}, "electron_density_of_states_mass_mₑ": 12, "effective_density_of_conduction_states_at_300_K_per_cm3": 1.1e+21, "distance_to_the_next_conduction_band_of_its_spin_eV": 0.0, "hole_mass_mₑ": "over 50", "hole_masses_by_direction_mₑ": {"at 14° from c": "over 50", "at 14° from the normal to the bc plane": "over 50", "along b": "over 50"}, "hole_density_of_states_mass_mₑ": 23, "effective_density_of_valence_states_at_300_K_per_cm3": 2.7e+21, "distance_to_the_next_valence_band_of_its_spin_eV": 0.04}, "ground_state": {"method": "r²SCAN+rVV10", "program": "dft", "energy_above_hull_meV_per_atom": 57, "magnetic_order": "antiferromagnetic"}, "notes_on_the_results": {"notes": ["Holes: 150 mₑ at 14° from c, 370 at 14° from the normal to the bc plane and 390 along b, with a harmonic mean of 260. Their density-of-states mass, with all bands and valleys, is 22.7 mₑ. At the edge's own wavevector, the next band of its spin lies 0.33 eV lower. Among the states within 0.1 eV of the edge, that vertical distance falls to about 0.04 eV.", "The magnetic cell is twice as large as the crystal's primitive cell. That folds the bands, so the next band can be the same one, brought from another wavevector.", "The remaining notes are on the crystal's structure and ground state.", "The ground state's band edges weren't searched for again with spin–orbit coupling, so its gap with that may be too wide."], "on_the_method": {"known_error": "We have no test on magnets or on bands as narrow as its electrons' and holes', whose masses depend strongly on the functional, and whose real carriers often hop as small polarons."}}, "run_times": {"this_property": ["r²SCAN+rVV10 single point with band energies, 5 runs (24 atoms, 60 k-points, spin-polarised): from 71 s (bands at 33 k-points) to 7.0 min (bands at 320 k-points) on 16 vCPUs (Intel Xeon), summing to 20 min.", "BoltzTraP2, band interpolation and Boltzmann transport (24 atoms, 24 bands, 479 irreducible k-points): 7 s on 4 vCPUs (AMD EPYC).", "Together these used 5.3 vCPU-hours."]}}